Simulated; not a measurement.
{"formula": "CaZn2MnF8", "space_group": "I-4", "property": "refractive index and optical absorption", "method": {"name": "r²SCAN+U by independent particles, moved to HSE06's gap, without excitons, local fields, phonons or spin–orbit coupling", "program": "dft", "known_error": "We have no test on magnets, and in our tests on 54 other crystals with direct gaps over 1.2 eV, it missed the refractive index measured below the gap by 3% on average."}, "notes": ["In a magnet one shift for all transitions is crude, and those within an ion's own shell, which colour many such crystals, are missing.", "The onsets share the error of HSE06's gap. We have no test on such salts of divalent manganese, and in our tests on ten ionic halides without moments, to which it gave 4 to 6 eV, HSE06 was 1.1 to 2.6 eV narrower than the measured band gap.", "The remaining notes are on the crystal's structure and ground state.", "In our tests on five chlorides and bromides, the gap in r²SCAN with a U was up to 1.5 eV too narrow. We have tested no fluoride, whose gap may be several eV too narrow.", "r²SCAN+U can choose the wrong magnetic order, or give one to a crystal that really has none."], "caution": "The crystal's structure or ground state is in some doubt; see the notes after the results.", "values": {"refractive_index_at_long_wavelengths": 1.51, "electronic_permittivity": 2.28, "refractive_index_at_589_nm": 1.52, "refractive_index_at_589_nm_by_polarisation": {"across c": 1.52, "along c": 1.51}, "birefringence_at_long_wavelengths": 0.009, "birefringence_at_589_nm": 0.009, "abbe_number": 81, "onset_of_direct_absorption_at_1_per_μm_eV": 6.8, "onset_above_band_gap_eV": 1.49, "onset_of_direct_absorption_at_10_per_μm_eV": 7.75, "direct_absorption_at_589_nm_per_μm": 0, "efficiency_of_an_ideal_solar_cell_0.5_μm_thick_by_direct_absorption_percent": 0.0}, "structure": {"cell": {"a": 5.18, "c": 10.783}, "sites": [["Ca", "2a", 0, 0, 0], ["Zn", "2b", 0, 0, 0.5], ["Zn", "2c", 0, 0.5, 0.25], ["Mn", "2d", 0, 0.5, 0.75], ["F", "8g", 0.1806, 0.2619, 0.5928], ["F", "8g", 0.1931, 0.7624, 0.1627]], "relaxed_in": "r²SCAN+U (U = 1.7 eV on Mn)", "starting_structure": "a calculated one from the Alexandria database"}, "ground_state": {"method": "r²SCAN+U", "program": "dft", "energy_above_hull_meV_per_atom": 27, "magnetic_order": "ferromagnetic", "kind_of_order_is_decided_in_this_method": false}, "notes_on_the_results": {"notes": ["Every transition is moved up by 1.24 eV, which makes the least direct gap 5.40 eV, as in HSE06. The band gap in HSE06 is 5.31 eV, and without phonons nothing is absorbed between the two.", "The transition across r²SCAN+U's least direct gap, at Γ, is forbidden or nearly so: its Kane energy 2|p|²/m is under 0.01 eV. The first transition at that point whose mean Kane energy is 1 eV or more lies 1.74 eV higher.", "Direct absorption that is under 1 per μm, but can still matter in a thick piece, begins at the least direct gap of 5.40 eV.", "The polarisations' onsets lie close together: their spread, from where one reaches 1 per μm to where all do, is 0.05 eV.", "Up to 12 eV, the mean ε₂, smoothed, has a peak of 1.3 at 9.7 eV.", "The remaining notes are on the crystal's structure and ground state.", "The magnetic order is undecided, since the lowest states are too close to rank with confidence.", "The gap depends on the order: in r²SCAN+U and on the same k-points, another state, with opposed spins and no net moment, has a gap that is 0.17 eV wider."]}, "run_times": {"this_property": ["HSE06 single point with band energies (12 atoms, 32 k-points, bands at 2 k-points, spin-polarised): 33 s on 16 vCPUs (AMD EPYC).", "r²SCAN+U single point with independent-particle optics, 2 runs (12 atoms, 256 k-points, spin-polarised): 77 s (1 k-point for the optics, 31 empty bands) and 9.7 min (44 empty bands) on 4 vCPUs (AMD EPYC).", "Together these used 53 vCPU-minutes."]}}